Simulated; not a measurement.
{"formula": "CrPaF6", "space_group": "I4/mmm", "property": "orbital make-up of the electronic states", "method": {"name": "r²SCAN+U (U = 1 eV on Cr), with Löwdin's projections of the states", "program": "our DFT code", "known_error": "In our tests on eleven compounds of Cr to Ni, VASP's U, which acts on other orbitals than our DFT code's, gave the d states 1 to 9 points more of the valence edge, in one made the lowest empty state another band's, and moved the d states' centre up by up to 0.4 eV and the anion's p down by up to 0.6 in the five where those were compared, while another choice of orbitals often changes a share by 10 to 60% of itself."}, "notes": ["Our DFT code projects the states on free atoms' orbitals, made orthogonal by Löwdin's method, and our own script averages over energy, so counts and shares are approximate.", "A shell's centre is the mean energy of the middle 80% of its filled states, over all its element's atoms, and its marks are the means around their 10% and 90% points. Its count includes its share of the bonds, so a formally empty shell has one too.", "What a shell has below the lowest energy that is counted, as in the 2s bands of N, O and F, is left out, so its count can be short.", "Energies are from the valence-band top, and states are counted down to −12 eV. A shell may have gaps between its marks, so its centre is a mean and needn't be a level. Weight in a distant band can pull a mark far out, and the centre too.", "The U lowers the filled states of the shell that it acts on and raises the empty ones, so these figures depend on its size.", "In reality the 5f states of Pa are much changed by spin–orbit coupling and by correlation, which are left out, so their figures are only a rough guide.", "The shares of the highest filled and the lowest empty state are means over any states that are degenerate with them. Those within 0.3 eV can differ, since a flatter band nearby can outweigh that state.", "The rest of the states lies in shells that aren't named, such as most elements' outer s, or in no orbital, as between the atoms. Most metals' empty p shells aren't projected on, so their neighbours' counts and shares take in part of that weight.", "The d shell of Pa is wide enough to take in part of the neighbours' states, so its weight in the filled states can be too high.", "The remaining notes are on the crystal's structure and ground state.", "Few compounds of Pa have been made, so a missing competing phase is likelier than usual.", "A partly filled 5f shell has several states in r²SCAN, and a calculation can end in one that is up to 0.1 eV per atom above the lowest, with another gap and another ranking of the magnetic orders.", "r²SCAN puts the filled 5f levels of protactinium too high and the empty ones too low, so the real gap may be much wider than r²SCAN's, as it was by 1.5 to 2 eV in our tests of three dioxides.", "With spin–orbit coupling a gap in r²SCAN+U is usually too narrow, so it needn't be nearer the real one than the gap without.", "r²SCAN+U can choose the wrong magnetic order, or give one to a crystal that really has none."], "caution": "The crystal's structure or ground state is in some doubt; see the notes after the results.", "structure": {"cell": {"a": 6.131, "c": 8.424}, "sites": [["Cr", "2a", 0, 0, 0], ["Pa", "2b", 0, 0, 0.5], ["F", "4e", 0, 0, 0.234], ["F", "8h", 0.2478, 0.2478, 0]], "relaxed_in": "r²SCAN+U (U = 1 eV on Cr)", "starting_structure": "a calculated one from the Alexandria database"}, "values": {"filled_shells": {"Cr 3d": {"electrons_per_atom": 4.2, "centre_eV": -2.2, "lower_mark_eV": -7.2, "upper_mark_eV": -0.3}, "Pa 6d": {"electrons_per_atom": 1.1, "centre_eV": -7.34, "lower_mark_eV": -8.5, "upper_mark_eV": -6.3}, "Pa 5f": {"electrons_per_atom": 1.7, "centre_eV": -2.38, "lower_mark_eV": -7.1, "upper_mark_eV": 0.0}, "F 2p": {"electrons_per_atom": 5.5, "centre_eV": -6.73, "lower_mark_eV": -8.0, "upper_mark_eV": -5.9}}, "shares_within_0.3_eV_of_the_valence_band_top_percent": {"Pa 5f": 85, "Cr 3d": 12, "F 2p": 1, "the rest": 1}, "shares_within_0.3_eV_of_the_conduction_band_bottom_percent": {"Cr 3d": 50, "Pa 5f": 38, "F 2p": 4, "Pa 6d": 1, "the rest": 8}, "shares_of_the_highest_filled_state_percent": {"Pa 5f": 100}, "shares_of_the_lowest_empty_state_percent": {"Pa 5f": 48, "Cr 3d": 43, "F 2p": 2, "the rest": 7}, "other_spins_edge_below_the_valence_band_top_eV": 5.68, "other_spins_edge_above_the_conduction_band_bottom_eV": 0.69, "top_and_bottom_have_opposite_spins": false}, "ground_state": {"method": "r²SCAN+U", "program": "our DFT code", "energy_above_hull_meV_per_atom": 65, "magnetic_order": "ferromagnetic", "kind_of_order_is_decided_in_this_method": false}, "notes_on_the_results": {"notes": ["The remaining notes are on the crystal's structure and ground state.", "The lowest calculated mixture of competing phases rests on the fitted energy of Cr, with which that metal's compounds are usually off by 0.1 eV for each of its atoms, and seldom by over 0.3. Alloys and other metal-rich compounds of Cr are left out in r²SCAN+U, and one of them might lower the mixture.", "The ground state's moments on protactinium are the spins alone, without the orbital moments that spin–orbit coupling brings. The real moments on protactinium, and their order, may be quite different, or they may vanish.", "The magnetic order is undecided, since the lowest states are too close to rank with confidence.", "The gap depends on the order: in r²SCAN+U and on the same k-points, another state, with opposed spins and no net moment, has a gap that is 0.14 eV wider.", "The electrons with a U may settle in several states, and this is the lowest that a search found in this cell."]}, "run_times": {"this_property": ["Our DFT code, r²SCAN+U single point with density of states (8 atoms, 6×6×6 k-mesh, 13×13×13 k-mesh for the density of states, spin-polarised): 12 s on 16 vCPUs (AMD EPYC)."]}}